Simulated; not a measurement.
{"formula": "Bi2SbS4Cl", "space_group": "C2/m", "property": "a calculation that gave no result", "of": {"calculation": "an absorption spectrum with spin–orbit coupling", "settings": {"gap": "HSE06", "wavelength": 589, "thickness": 500}}, "method": {"name": "an absorption spectrum with spin–orbit coupling, for the crystal as relaxed in r²SCAN+rVV10", "program": "dft"}, "notes": ["The remaining notes are on the crystal's structure and ground state.", "The ground state's two gaps alone don't show whether spin–orbit coupling has inverted the bands.", "Without spin–orbit coupling, the gap in r²SCAN+rVV10 of a compound of Pb, Bi or Po can be far wider than the real one, as it is in PbTe and Bi₂Te₃.", "With spin–orbit coupling a gap in r²SCAN+rVV10 is usually too narrow, unless the bands are inverted, so it needn't be nearer the real one than the gap without."], "structure": {"cell": {"a": 12.554, "b": 3.962, "c": 8.363, "beta": 113.52}, "sites": [["Bi", "4i", 0.2021, 0, 0.7146], ["Sb", "2a", 0, 0, 0], ["S", "4i", 0.1659, 0, 0.3295], ["S", "4i", 0.368, 0, 0.0557], ["Cl", "2d", 0, 0.5, 0.5]], "relaxed_in": "r²SCAN+rVV10", "starting_structure": "a calculated one, made by putting other elements into a structure from the Materials Project or the Crystallography Open Database and relaxing it with the learned potential PET-OMat"}, "ground_state": {"method": "r²SCAN+rVV10", "program": "dft", "energy_above_hull_meV_per_atom": 24, "magnetic_order": "none"}, "notes_on_the_results": {"notes": ["With spin–orbit coupling r²SCAN's bands have no gap, against 0.25 eV without it, and a metal's spectrum with the coupling hasn't been set up here."]}, "run_times": {"this_calculation": ["r²SCAN single point, 2 runs (8 atoms): 8 s (60 k-points) and 15 s (240 k-points) on 4 vCPUs (Intel Xeon).", "r²SCAN single point with band energies (8 atoms, 120 k-points, bands at 226 k-points): 8 s on 16 vCPUs (Intel Xeon).", "r²SCAN single point with band energies, 2 runs (8 atoms, 120 k-points): 13 s (bands at 30 k-points) and 27 s (bands at 37 k-points) on 4 vCPUs (Intel Xeon).", "r²SCAN+SOC single point with band energies (8 atoms, 108 k-points, with a search for the band edges over many further k-points): 12 s on 16 vCPUs (Intel Xeon).", "Together these used 9.5 vCPU-minutes."]}}